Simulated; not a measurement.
{"formula": "NiRh5Ga4", "space_group": "P4/mmm", "property": "magnetocrystalline anisotropy and orbital moments", "method": {"name": "r²SCAN with spin–orbit coupling, in the projected form, by second variation, summed by tetrahedra", "program": "dft", "known_error": "On 20 ferromagnetic metals in our tests, given their measured structures and orders, it had the measured easy direction for 16 and the anisotropy constant within a factor of two for 10, but another order can reverse its sign. r²SCAN has no unique form for spins that can tilt. On 60 random magnets with small cells, in the DFT code but with smearing, older PAW data and coarser k-meshes, the spin–orbit part in its multicollinear form, which we trust less, differed from the projected form's by a median of 21%, and had the other sign for 6. In the projected form, second variation came within 10% of self-consistent runs for 56 of the 58 of those that had both."}, "notes": ["These values belong to the calculated collinear order, which may well not be the real one, and another order would have others.", "The anisotropy is for 0 K, and includes the dipolar energy. We haven't tested the orbital moments against measurements.", "An element's sites are numbered as they come in the structure.", "The remaining notes are on the crystal's structure and ground state.", "r²SCAN can give a metal moments that are too large, or that the real one lacks, and can choose the wrong order."], "caution": "Some of these results are doubtful; see the notes after them.", "structure": {"cell": {"a": 2.997, "c": 14.822}, "sites": [["Ni", "1a", 0, 0, 0], ["Rh", "1d", 0.5, 0.5, 0.5], ["Rh", "2h", 0.5, 0.5, 0.0981], ["Rh", "2h", 0.5, 0.5, 0.2992], ["Ga", "2g", 0, 0, 0.1928], ["Ga", "2g", 0, 0, 0.3979]], "relaxed_in": "r²SCAN", "starting_structure": "a calculated one from the Alexandria database"}, "values": {"anisotropy_constant_MJ_per_m3": 0.057, "anisotropy_energy_meV_per_magnetic_atom": 0.047, "easy_axis": "c", "direction_is_clear_of_the_k_point_error": false, "spin_magnetisation_T": 0.15, "orbital_moments_μB": {"spins along c": {"Ni": 0.091, "Rh2": 0.015}, "spins along a": {"Ni": 0.083, "Rh2": 0.019}}}, "ground_state": {"method": "r²SCAN", "program": "dft", "energy_above_hull_meV_per_atom": 38, "magnetic_order": "ferromagnetic", "kind_of_order_is_decided_in_this_method": false}, "notes_on_the_results": {"notes": ["Spin–orbit coupling is added to the collinear state by second variation. In r²SCAN the spin moments within atomic spheres are Ni 1.07, Rh2 0.37 μB. The magnetic atoms are taken to be those of Ni.", "The easy axis comes out as c. Spins at right angles to it, along a, cost 0.047 meV per magnetic atom more, so K = 0.057 MJ/m³, to within about 0.039 from the k-points and how they are summed. K is too near its error, so which direction is easier isn't settled.", "In meV per magnetic atom, the energy along a less that along c is made of +0.121 from spin–orbit coupling in second variation with smearing, −0.055 from removing the smearing and −0.018 from the dipolar fields between the atoms (without a sample's shape). Half the change in each element's spin–orbit energy is Ni −0.038, Rh +0.143, Ga +0.017. That splits what two elements cause together equally between them, and would add up to the first part if second order were exact.", "Orbital moments are means over a site's atoms, projected on orthogonalised (Löwdin) atomic orbitals, in second variation, and positive where parallel to the atom's spin.", "The anisotropy field 2|K|/M would be 0.98 T and the hardness 1.82, but no field, magnetic hardness or energy product is given as a value, since K's sign isn't settled.", "The dipolar part is summed over the spin density of the run without spin–orbit coupling. It leaves out each atom's field on itself, taking an atom to be all the points that lie nearest to it.", "In its projected form, r²SCAN sees the spin density only along the direction that is being tested, so a tilt of the spins away from that direction has no exchange field.", "By the DFT code's own check, the state without spin–orbit coupling may be unstable. No lower one was sought, and it could have another anisotropy.", "The finest k-mesh has 4,056 points. The directions' energies are summed on it by tetrahedra, which have no smearing but converge more slowly with the k-mesh. The density, the spin and orbital moments and the elements' shares have a Gaussian smearing of 0.1 eV. The PAW data and the cutoff, of 528 eV, are the defaults of the DFT code.", "The remaining notes are on the crystal's structure and ground state.", "The magnetic order is undecided, since the lowest states are too close to rank with confidence."]}, "run_times": {"this_property": ["r²SCAN single point (10 atoms, 507 k-points, spin-polarised): 36 s on 4 vCPUs (Intel Xeon).", "NumPy and SciPy, dipolar sum over the spin density: 6 s on 4 vCPUs (Intel Xeon).", "r²SCAN single point with force-theorem magnetic anisotropy, continued from the converged state (10 atoms, 507 k-points, 4,056-point k-mesh for the non-self-consistent bands, spin-polarised): 8.0 min on 4 vCPUs (Intel Xeon).", "Together these used 35 vCPU-minutes."]}}